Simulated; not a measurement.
{"formula": "Li2MgHgF8", "space_group": "Cmmm", "property": "effective masses", "method": {"name": "r²SCAN without spin–orbit coupling or phonons, as the bare bands' conductivity masses, averaged over each edge's carriers at 300 K", "program": "The DFT code and BoltzTraP2 26.3.1"}, "notes": ["A carrier's mass is the harmonic mean over directions.", "The distance to the next band is the least at one k-point, among the states within 0.1 eV of the edge.", "The masses are averaged over magnetic domains.", "The moments are held in their order, which a real crystal may have lost at 300 K. Another order, even of nearly the same energy, can halve or double a heavy mass.", "The remaining notes are on the crystal's structure and ground state.", "r²SCAN can choose the wrong magnetic order, or give one to a crystal that really has none."], "caution": "Some of these results are doubtful; see the notes after them.", "structure": {"cell": {"a": 6.482, "b": 6.695, "c": 6.379}, "sites": [["Li", "4k", 0, 0, 0.2175], ["Mg", "2b", 0.5, 0, 0], ["Hg", "2c", 0.5, 0, 0.5], ["F", "4g", 0.2035, 0, 0], ["F", "4h", 0.1829, 0, 0.5], ["F", "8n", 0, 0.303, 0.2419]], "relaxed_in": "r²SCAN", "starting_structure": "a calculated one from the Alexandria database"}, "values": {"electron_mass_mₑ": 5.8, "electron_masses_by_direction_mₑ": {"along c": 3.1, "along b": 8.4, "along a": 12}, "electron_density_of_states_mass_mₑ": 4.8, "effective_density_of_conduction_states_at_300_K_per_cm3": 2.7e+20, "distance_to_the_next_conduction_band_of_its_spin_eV": 0.55, "hole_mass_mₑ": 3.5, "hole_masses_by_direction_mₑ": {"along a": 1.4, "along b": 11, "along c": 30}, "hole_density_of_states_mass_mₑ": 6.7, "effective_density_of_valence_states_at_300_K_per_cm3": 4.4e+20, "distance_to_the_next_valence_band_of_its_spin_eV": 0.0}, "ground_state": {"method": "r²SCAN", "program": "dft", "energy_above_hull_meV_per_atom": 71, "magnetic_order": "antiferromagnetic"}, "notes_on_the_results": {"notes": ["The gap of these bands, 0.40 eV, is well under HSE06's, 1.45, so their edges may be other states than the real ones, or have other shapes.", "The magnetic cell is twice as large as the crystal's primitive cell. That folds the bands, so the next band can be the same one, brought from another wavevector.", "The remaining notes are on the crystal's structure and ground state.", "In r²SCAN, a gap as narrow as this crystal's is often half the real one, or less."], "on_the_method": {"known_error": "We have no test on magnets or on bands as narrow as its electrons' and holes', whose masses depend strongly on the functional, and whose real carriers often hop as small polarons."}}, "run_times": {"this_property": ["r²SCAN single point with band energies, 5 runs (24 atoms, 140 k-points, spin-polarised): from 14 s (bands at 66 k-points) to 76 s (bands at 320 k-points) on 16 vCPUs, summing to 4.1 min.", "BoltzTraP2, band interpolation and Boltzmann transport (24 atoms, 18 bands, 583 irreducible k-points): 10 s on 4 vCPUs (Intel Xeon).", "Together these used 66 vCPU-minutes."]}}